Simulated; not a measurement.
{"formula": "Ta5FeRu4", "space_group": "P4/mmm", "property": "Bader charges", "method": {"name": "r²SCAN, with Bader's analysis of the density", "program": "our DFT code", "known_error": "In our tests on over 100 crystals, our DFT code's and VASP's mean charges of an element differed by 0.01 e in the median, and by about 0.3 e at most, in perchlorates, where our DFT code's match a calculation with all the electrons."}, "notes": ["Sites are numbered by element in the order of the structure's list, and are given only where an element's atoms differ by 0.05 e or more.", "A Bader charge is not an oxidation state: in a salt it's usually smaller, and in an alloy it also counts how the atoms share the space.", "Our own script averages the atoms' charges, and gives any maximum of the density on a bond between two like atoms of a non-metal or metalloid to those atoms.", "Electrons between the atoms, as in an electride, count as an atom's unless the density has a maximum there.", "The values leave out spin–orbit coupling.", "The remaining notes are on the crystal's structure and ground state.", "r²SCAN puts the magnetic metals Cr, Fe and Co too low in energy beside many of their compounds, so one that has been made can seem unstable, most of all where that element is among its competing phases.", "r²SCAN can give a metal moments that are too large, or that the real one lacks, and can choose the wrong order."], "structure": {"cell": {"a": 3.074, "c": 16.428}, "sites": [["Ta", "1a", 0, 0, 0], ["Ta", "2g", 0, 0, 0.2052], ["Ta", "2g", 0, 0, 0.4075], ["Fe", "1d", 0.5, 0.5, 0.5], ["Ru", "2h", 0.5, 0.5, 0.1119], ["Ru", "2h", 0.5, 0.5, 0.3044]], "relaxed_in": "r²SCAN", "starting_structure": "a calculated one from the Alexandria database"}, "values": {"mean_charges_e": {"Ta": 1.11, "Fe": -0.68, "Ru": -1.22}, "charges_of_unlike_sites_e": {"Ta1": 1.06, "Ta2": 1.28, "Ta3": 0.96}, "mean_basin_volumes_Å3": {"Ta": 13.8, "Fe": 13.6, "Ru": 18.1}}, "ground_state": {"method": "r²SCAN", "program": "our DFT code", "energy_above_hull_meV_per_atom": 49, "magnetic_order": "ferromagnetic"}, "run_times": {"this_property": ["Our DFT code, r²SCAN single point with Bader charges (10 atoms, 1,024 k-points, spin-polarised): 44 s on 16 vCPUs (AMD EPYC)."]}}